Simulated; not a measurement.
{"material": "amorphous B₆₄Si₃₁Sr₅ oxide", "family": "silicate glasses and oxynitrides", "design": {"base": "B", "second": "Sr", "second_percent": 5, "third": "Si", "third_percent": 31, "fourth": null, "fourth_percent": 0, "nitrogen": 0}, "nominal_atomic_percent": {"B": 24.33, "O": 61.98, "Si": 11.79, "Sr": 1.9}, "method": "One cell of this glass, which learned potentials quenched from the melt and DFT then relaxed. One cell's values scatter about the glass's. Springs kept the hot anions from pairing. So fast a quench leaves more disorder than a real glass has, and the composition may really crystallise or unmix. VASP then calculated the cells in r²SCAN+rVV10 at one k-point, without spin. A cell counts as relaxed if no force is over 0.15 eV/Å. A learned potential proposes how the ions follow a strain or a field, and directions in which it slides are pinned. That can leave one cell's modulus a fifth too high. The moduli are Voigt's averages, an upper bound. Neighbours are counted within 1.32 times the cation's usual distance to its three nearest anions, and their means are over the cations. The mean bond length averages each kind of bond's median. The formation energy is from the elements' crystals and molecules, whose runs had their own cutoff and k-meshes, with no correction. The electrons' responses are plain r²SCAN's. The spectrum is of independent electrons on a finer mesh, with the empty bands raised by HSE06's shift. Tauc's line is fitted where α is 30,000 to 200,000 per cm, and no gap is given where it ends well below the cells' lowest transitions. The index is at 633 nm, from ε∞ in a finite field, with that spectrum's dispersion.", "check_against_measurements": {"summary": "Against measurements on dense films and bulk glasses of oxides and oxynitrides, this method's mean error, and its root-mean-square error in a change, were: density 1% low and 5% (45 cases); Young's modulus 18% low and 21% (29 cases); index 1% high and 3% (34 cases); dielectric constant κ 3% low and 37% (76 cases); Tauc gap 13% low and 23% (31 cases, and 1 with no value). Over amorphous materials of all sorts, they were 1% high and 2% for 50 bond lengths, and 1% high and 13% for 53 coordination numbers. No formation energy or thermal conductivity was compared.", "properties": {"density": {"bar": "met", "least_change_taken_as_resolved": "12%"}, "Young's modulus": {"bar": "missed, with an error in a change of 21% (23% among films), against a bar of 11% and 64% for predicting no change", "least_change_taken_as_resolved": "26%"}, "refractive index": {"bar": "missed, with an error in a change of 4.1% among films, against a bar of 3.5% and 19% for predicting no change", "least_change_taken_as_resolved": "7%"}, "dielectric constant κ": {"bar": "missed, with an error in a change of 37% (45% among films), against a bar of 15% and 90% for predicting no change", "least_change_taken_as_resolved": "57%"}, "Tauc gap": {"bar": "missed, with an error in a change of 23%, against a bar of 9% and 39% for predicting no change", "least_change_taken_as_resolved": "26%"}, "mean bond length": {"bar": "missed, with an error in a change of 2.7% among films, against a bar of 2% and 22% for predicting no change", "least_change_taken_as_resolved": "4%"}, "mean coordination number": {"bar": "missed, with an error in a change of 13% (15% among films), against a bar of 10% and 69% for predicting no change", "least_change_taken_as_resolved": "17%"}}}, "atoms_in_the_cell": {"B": 24, "O": 60, "Si": 11, "Sr": 2}, "density_g_per_cm3": 2.134, "mean_coordination": 3.459, "mean_bond_length_angstrom": 1.558, "formation_energy_ev_per_atom": -2.698, "static_dielectric_constant": 3.989, "refractive_index": 1.478, "tauc_gap_ev": 7.857, "electronic_dielectric_constant": 2.161, "hse06_gap_between_levels_at_gamma_ev": 6.61, "failures": ["It gave no elastic constants. They came out unstable, which this method's noise can cause."], "structure_from_the_learned_potential": {"cubic_cell_side_angstrom": 10.915, "positions_angstrom": {"B": [[0.307, 2.629, 8.62], [4.249, 2.618, 6.578], [9.436, 3.351, 0.762], [8.884, 3.365, 8.422], [6.558, 5.445, 0.703], [1.534, 0.753, 9.308], [2.012, 3.106, 4.387], [5.863, 0.379, 10.827], [0.812, 6.818, 5.078], [3.104, 8.356, 8.907], [0.649, 3.437, 10.747], [4.258, 3.258, 2.999], [3.027, 5.279, 9.912], [8.734, 4.189, 4.611], [1.601, 1.435, 0.844], [4.321, 10.35, 4.0], [4.961, 9.432, 7.746], [4.972, 6.036, 5.165], [4.369, 4.275, 0.795], [5.048, 8.088, 3.644], [10.71, 9.909, 2.972], [8.869, 10.616, 1.548], [0.217, 4.58, 5.318], [6.569, 10.66, 8.724]], "O": [[3.863, 4.337, 10.438], [6.943, 5.008, 10.384], [4.442, 8.529, 8.607], [1.299, 7.979, 5.498], [0.877, 10.296, 3.684], [0.103, 7.583, 10.081], [8.791, 10.67, 0.183], [0.862, 6.471, 3.758], [5.33, 5.152, 1.21], [3.217, 5.747, 8.639], [5.57, 3.164, 3.349], [2.623, 0.243, 8.711], [2.772, 8.194, 10.219], [7.752, 3.289, 4.916], [10.324, 8.6, 2.992], [1.589, 10.403, 6.457], [10.067, 10.809, 2.185], [5.895, 8.472, 2.637], [8.326, 2.447, 9.181], [4.145, 6.283, 6.232], [4.049, 3.781, 7.249], [1.205, 2.754, 0.876], [10.221, 3.322, 7.989], [0.494, 1.295, 8.529], [10.539, 8.642, 7.389], [8.248, 4.527, 8.075], [1.471, 4.099, 5.147], [3.231, 1.695, 6.626], [8.789, 3.936, 1.789], [4.224, 10.189, 6.882], [3.27, 0.257, 4.236], [6.741, 1.392, 0.158], [6.328, 9.7, 7.778], [1.982, 5.77, 10.647], [3.88, 3.371, 1.686], [9.232, 2.059, 0.469], [5.794, 4.949, 5.266], [5.84, 5.62, 8.122], [5.412, 2.394, 5.88], [10.004, 3.893, 5.034], [10.367, 4.085, 0.005], [3.309, 3.298, 3.986], [5.062, 6.792, 4.046], [8.135, 6.904, 8.899], [7.832, 0.151, 8.985], [7.779, 10.32, 2.313], [1.158, 3.348, 9.458], [5.486, 10.412, 0.876], [8.495, 5.336, 3.883], [5.5, 0.126, 9.518], [4.199, 9.001, 4.221], [10.0, 6.314, 1.877], [1.414, 0.669, 10.651], [2.169, 0.85, 1.923], [0.19, 5.863, 5.901], [1.306, 1.978, 4.146], [7.42, 6.133, 1.517], [5.46, 10.886, 3.466], [2.175, 8.331, 7.924], [1.387, 7.636, 1.48]], "Si": [[1.491, 7.357, 10.793], [8.211, 1.228, 10.331], [1.889, 0.614, 3.496], [6.197, 10.039, 2.29], [0.21, 7.275, 2.516], [4.37, 5.335, 7.556], [8.684, 5.486, 2.272], [2.905, 0.183, 7.092], [1.082, 8.883, 6.846], [7.259, 5.592, 8.891], [6.138, 3.432, 4.854]], "Sr": [[9.174, 8.98, 9.27], [10.459, 6.069, 8.325]]}}, "structure_relaxed_by_dft": {"cubic_cell_side_angstrom": 10.984, "positions_angstrom": {"B": [[0.306, 2.658, 8.721], [4.259, 2.64, 6.609], [9.497, 3.356, 0.78], [8.953, 3.405, 8.521], [6.593, 5.504, 0.735], [1.541, 0.771, 9.384], [2.03, 3.096, 4.379], [5.892, 0.399, 10.918], [0.841, 6.857, 5.086], [3.092, 8.402, 8.95], [0.679, 3.452, 10.853], [4.299, 3.247, 2.996], [3.028, 5.317, 9.951], [8.793, 4.177, 4.679], [1.636, 1.439, 0.87], [4.362, 10.413, 4.037], [4.962, 9.504, 7.815], [5.062, 6.085, 5.209], [4.393, 4.3, 0.784], [5.16, 8.166, 3.694], [10.785, 9.956, 2.955], [8.932, 10.702, 1.53], [0.228, 4.594, 5.331], [6.581, 10.726, 8.805]], "O": [[3.852, 4.384, 10.513], [7.017, 5.146, 10.47], [4.436, 8.59, 8.667], [1.333, 8.012, 5.527], [0.86, 10.357, 3.698], [0.055, 7.622, 10.091], [8.837, 10.752, 0.159], [0.865, 6.536, 3.758], [5.353, 5.184, 1.197], [3.258, 5.785, 8.68], [5.607, 3.162, 3.379], [2.611, 0.263, 8.746], [2.727, 8.231, 10.256], [7.791, 3.292, 4.975], [10.394, 8.645, 2.976], [1.601, 10.462, 6.488], [10.15, 10.844, 2.142], [5.998, 8.581, 2.686], [8.392, 2.454, 9.24], [4.226, 6.326, 6.275], [4.047, 3.816, 7.261], [1.243, 2.762, 0.907], [10.298, 3.374, 8.099], [0.472, 1.316, 8.634], [10.613, 8.693, 7.389], [8.322, 4.578, 8.199], [1.476, 4.127, 5.086], [3.245, 1.706, 6.66], [8.832, 3.949, 1.794], [4.23, 10.271, 6.952], [3.282, 0.221, 4.261], [6.776, 1.417, 0.145], [6.332, 9.773, 7.855], [1.952, 5.802, 10.652], [3.947, 3.363, 1.67], [9.276, 2.068, 0.468], [5.828, 4.953, 5.285], [5.883, 5.597, 8.177], [5.427, 2.414, 5.914], [10.063, 3.904, 5.134], [10.458, 4.079, 0.051], [3.321, 3.275, 3.956], [5.226, 6.879, 4.122], [8.153, 6.997, 8.877], [7.841, 0.173, 9.048], [7.838, 10.462, 2.316], [1.182, 3.35, 9.56], [5.524, 10.528, 0.929], [8.573, 5.313, 3.929], [5.515, 0.106, 9.618], [4.275, 9.058, 4.259], [10.036, 6.32, 1.923], [1.476, 0.682, 10.732], [2.176, 0.841, 1.959], [0.228, 5.884, 5.906], [1.331, 1.948, 4.204], [7.439, 6.138, 1.611], [5.502, 10.977, 3.519], [2.178, 8.376, 7.949], [1.329, 7.646, 1.432]], "Si": [[1.443, 7.382, 10.813], [8.252, 1.244, 10.394], [1.899, 0.587, 3.529], [6.258, 10.155, 2.331], [0.185, 7.304, 2.508], [4.405, 5.359, 7.594], [8.723, 5.484, 2.32], [2.906, 0.195, 7.13], [1.1, 8.931, 6.862], [7.301, 5.663, 8.95], [6.174, 3.436, 4.884]], "Sr": [[9.22, 9.088, 9.25], [10.465, 6.163, 8.295]]}}, "run_times": ["melt and quench on the learned potential PET-MAD-S 1.6 (with VASP's single points, to correct its pressure), 6 runs (97 to 100 atoms): 5,917 to 6,437 s each on 4 vCPUs (AMD EPYC).", "r²SCAN+rVV10 relaxation in VASP, 6 runs (97 to 100 atoms): 285 to 1,532 s each on 16 vCPUs (AMD EPYC, Intel Xeon).", "r²SCAN response to a field in VASP, 4 runs (97 to 100 atoms): 977 to 2,973 s each on 16 vCPUs (AMD EPYC).", "r²SCAN+rVV10 force constants in VASP, 4 runs (97 to 100 atoms): 657 to 1,171 s each on 16 vCPUs (AMD EPYC).", "r²SCAN+rVV10 elastic constants in VASP, 5 runs (97 to 100 atoms): 674 to 1,476 s each on 16 vCPUs (AMD EPYC, Intel Xeon).", "HSE06 levels in VASP, 4 runs (97 to 100 atoms): 112 to 204 s each on 16 vCPUs (AMD EPYC, Intel Xeon).", "r²SCAN optical spectrum in VASP, 4 runs (97 to 100 atoms): 401 to 582 s each on 16 vCPUs (AMD EPYC, Intel Xeon).", "r²SCAN+rVV10 elastic constants in VASP, with no result: 1,255 s on 16 vCPUs (AMD EPYC).", "r²SCAN response to a field in VASP (again, by damped steps, as the Born charges had missed their sum rule) (100 atoms): 3,403 s on 16 vCPUs (AMD EPYC)."]}